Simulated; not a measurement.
{"formula": "Sr2ErMoO6", "space_group": "P2_1/c", "property": "magnetic ground state among collinear orders", "method": {"name": "r²SCAN+U (U = 2.7 eV on Mo)", "program": "our DFT code", "known_error": "On oxides and halides with a U in our tests, it told rightly whether a magnet has a net moment or is an antiferromagnet in 158 of 184, missed measured ordered moments by 0.3 μB on average, and gave an order to 10 of 11 that really have none. Its competing phases and elements may have used one too. Put on one zero, their energies agreed within 0.13 meV per atom in nine of ten, but about one magnetic run in fifty ended in another state."}, "notes": ["The moments are spins alone, and a site's is that within a sphere whose radius is about 0.4 of its atom's shortest bond. That holds only a third to three quarters of a 4d or 5d ion's spin.", "Er is calculated as trivalent, with its 4f electrons held in the core, so their moment and levels are left out. Its PAW file is pslibrary's, regenerated with an added f projector that was set by agreement with VASP.", "The gap in r²SCAN+U may be too narrow, but a U on Mo or W can also open a gap in a crystal that is really a metal.", "A U can give moments to a compound with one d electron that really has none, as it does the metal SrVO₃, and VO₂, whose ions really pair."], "caution": "Some of these results are doubtful; see the notes after them.", "structure": {"cell": {"a": 5.75, "b": 5.797, "c": 10.004, "beta": 124.53}, "sites": [["Sr", "4e", 0.2561, 0.0351, 0.7522], ["Er", "2a", 0, 0, 0], ["Mo", "2d", 0.5, 0, 0.5], ["O", "4e", 0.1916, 0.018, 0.2622], ["O", "4e", 0.2623, 0.6907, 0.0329], ["O", "4e", 0.3426, 0.2191, 0.0389]], "relaxed_in": "r²SCAN+U (U = 2.7 eV on Mo)", "starting_structure": "a calculated one from the Materials Project"}, "values": {"magnetic_order_without_4f_moments": "ferromagnetic", "kind_of_order_is_decided_in_this_method": true, "net_moment_without_4f_moments_μB_per_formula_unit": 1.0, "magnetisation_without_4f_moments_T": 0.085, "site_moments_without_4f_moments_μB": {"Mo": 0.54}, "list_of_orders": [{"order": "parallel spins", "energy_meV_per_magnetic_atom": 0}, {"order": "spins opposed in all of the Mo–Mo pairs at 5.75 Å, none at 5.78 Å and none at 5.80 Å", "energy_meV_per_magnetic_atom": 1.4}, {"order": "spins opposed in half of the Mo–Mo pairs at 5.75 Å, 1/4 at 5.78 Å and half at 5.80 Å", "energy_meV_per_magnetic_atom": 2.2}, {"order": "spins opposed in all of the Mo–Mo pairs at 5.75 Å, all at 5.78 Å and none at 5.80 Å", "energy_meV_per_magnetic_atom": 2.3}]}, "ground_state": {"method": "r²SCAN+U", "program": "our DFT code", "energy_above_hull_meV_per_atom": 0}, "notes_on_the_results": {"notes": ["By their coarse meshes of k-points, the list's energies can be several meV off.", "This is the lowest state found from ten collinear starts. The list's distances and energies, per Mo, are from rougher runs with fewer k-points, on the structure relaxed from parallel spins. With the full k-points, and relaxed only where that promised a gain, the best other state lies 1.4 meV per Mo higher. The list leaves out further states, from +2.8 up.", "The electrons with a U may settle in several states, and this is the lowest that a search found in this cell."]}}